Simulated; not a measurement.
{"formula": "VMoIr6", "space_group": "P-6m2", "property": "optical response and colour of a metal", "method": {"name": "r²SCAN", "program": "dft", "known_error": "In our tests on 21 metals, its reflectance near 633 nm missed the measured one by 4 percentage points in the median, but by 19 to 28 in copper, TiN and AuAl₂, and in an earlier test by 38 in VN."}, "notes": ["The spectrum is that of independent particles, without local fields or spin–orbit coupling. The free electrons' damping isn't calculated, but taken as 0.1 eV. The transitions between bands are smeared by 0.1 eV, and their lifetimes, which would smooth peaks and dips, are left out.", "A reflectance is a flat surface's at normal incidence, and the colour is that of its mirror reflection in daylight. They and ε are means over polarisations. The film is free-standing and has that mean ε, and the sunlight is AM1.5G. The sphere is far smaller than the wavelength, and a value for a range is a mean over photon energy.", "The lowest plasmon is taken as the first energy at which ε₁ rises through zero with an ε₂ under 2, or under 5 if that zero is sharp."], "structure": {"cell": {"a": 5.464, "c": 4.359}, "sites": [["V", "1a", 0, 0, 0], ["Mo", "1d", "1/3", "2/3", 0.5], ["Ir", "3j", 0.5002, 0.4998, 0], ["Ir", "3k", 0.834, 0.166, 0.5]], "relaxed_in": "r²SCAN", "starting_structure": "a calculated one from the Open Quantum Materials Database"}, "values": {"unscreened_plasma_energy_of_free_electrons_eV": 5.04, "least_unscreened_plasma_energy_over_polarisations_eV": 4.87, "polarisation_of_plasmon_and_onset": "none, as they are those of the mean ε", "lowest_plasmon_eV": null, "interband_onset_eV": null, "reflectance_percent": {"450 nm": 67, "550 nm": 63, "633 nm": 62, "650 nm": 62}, "permittivity_at_633_nm": {"ε1": 14, "ε2": 43}, "interband_ε2": {"0.5 eV": 46, "0.75 eV": 48, "1 eV": 42, "1.25 eV": 40, "1.5 eV": 44, "2 eV": 43, "3 eV": 40, "5 eV": 12}, "colour_CIELAB": {"L*": 83, "a*": 0, "b*": -3, "C*": 3}, "sunlight_absorbed_by_an_opaque_piece_percent": 36, "daylight_through_a_10_nm_film_percent": 8, "width_of_hyperbolic_range_eV": 0.0, "absorption_of_a_small_sphere_in_water_um2_per_um3": {"400 to 700 nm": 5.5, "700 to 1350 nm": 2.8}, "mean_interband_ε2_from_800_to_2500_nm": 44}, "ground_state": {"method": "r²SCAN", "program": "dft", "energy_above_hull_meV_per_atom": 0, "magnetic_order": "none"}, "notes_on_the_results": {"notes": ["The free electrons' plasma energy is 5.04 eV (4.9 across c and 5.4 along c). The mean ε₁ first rises through zero at 0.69 eV, but with an ε₂ of 52 that is too damped to count as a plasmon. The mean ε has no plasmon up to 24 eV.", "The mean ε₂ of the transitions between bands is already over 1 at 0.3 eV, the lowest energy that is looked at, so no onset is given.", "At 633 nm, depending on the polarisation, it reflects 58% across c and 68% along c, a contrast of 10 points.", "The absorption of a small sphere of it in water has no strong, clear peak between 0.5 and 5 eV, but rises to 35 μm² per μm³ by 5 eV. The sphere's plasmon needs ε₁ near −3.5 and a small ε₂.", "From 2.15 eV to 2.83 eV, ε₁ is negative for one polarisation and positive for another, and that is the widest of several such stretches. But to count as hyperbolic it has to be larger in size than ε₂ in both, and no such range is 0.05 eV wide. Within that stretch it comes nearest at 2.62 eV, where ε is 10 + 46i across c and −9.4 + 43i along c."]}, "run_times": {"this_property": ["r²SCAN single point with independent-particle optics (8 atoms, 640 k-points, 142 bands, k·p interpolation between the k-points): 1.8 min on 4 vCPUs (AMD EPYC)."]}}